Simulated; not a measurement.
{"formula": "Ti4FeZn3", "space_group": "P4/mmm", "property": "altermagnetism and spin splitting", "method": {"name": "r²SCAN", "program": "dft", "known_error": "Its classing of a given order agreed with a second analysis for all 137 antiferromagnets in our tests, so it is as sure as the calculated order and structure."}, "notes": ["The remaining notes are on the crystal's structure and ground state.", "r²SCAN puts the magnetic metals Cr, Fe and Co too low in energy beside many of their compounds, so one that has been made can seem unstable, most of all where that element is among its competing phases.", "r²SCAN can give a metal moments that are too large, or that the real one lacks, and can choose the wrong order."], "structure": {"cell": {"a": 3.031, "c": 12.989}, "sites": [["Ti", "2g", 0, 0, 0.1099], ["Ti", "2g", 0, 0, 0.3682], ["Fe", "1c", 0.5, 0.5, 0], ["Zn", "1d", 0.5, 0.5, 0.5], ["Zn", "2h", 0.5, 0.5, 0.2383]], "relaxed_in": "r²SCAN", "starting_structure": "a calculated one from the Alexandria database"}, "values": {"is_altermagnet": false, "largest_spin_moment_within_a_sphere_μB": 1.65}, "ground_state": {"method": "r²SCAN", "program": "dft", "energy_above_hull_meV_per_atom": 18, "magnetic_order": "antiferromagnetic"}, "notes_on_the_results": {"notes": ["In the calculated order, spins are parallel out to 12.86 Å, and opposed in all of the Fe–Fe pairs at 12.99 Å and in all at 13.34 Å. The real crystal's pattern can be another.", "It isn't an altermagnet, since a translation takes one spin's atoms to the other's, which makes the two spins' bands the same at every k-point. None of the orders that were searched is one."]}}